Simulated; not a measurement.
{"formula": "CuAuS4", "space_group": "P2/c", "property": "effective masses", "method": {"name": "r²SCAN without spin–orbit coupling or phonons, as the bare bands' conductivity masses, averaged over each edge's carriers at 300 K", "program": "The DFT code and BoltzTraP2 26.3.1"}, "notes": ["A carrier's mass is the harmonic mean over directions.", "The distance to the next band is the least at one k-point, among the states within 0.1 eV of the edge.", "Spin–orbit coupling on its heavy atoms can change the masses markedly.", "Coordinates of k are in the reciprocal axes of the conventional cell.", "The remaining notes are on the crystal's structure and ground state.", "r²SCAN puts Cu's and Ag's filled d levels too high, so such a compound's gap is typically 0.6 to 1.1 eV too narrow, and can close."], "caution": "Some of these results are doubtful; see the notes after them.", "values": {"electron_mass_mₑ": 0.44, "electron_masses_by_direction_mₑ": {"at 7° from c": 0.25, "at 7° from the normal to the bc plane": 0.64, "along b": 0.8}, "electron_density_of_states_mass_mₑ": 0.64, "effective_density_of_conduction_states_at_300_K_per_cm3": 1.3e+19, "conduction_bottom_at": "zone-boundary point k = (0, 0.5, 0)", "distance_to_the_next_conduction_band_eV": 0.07, "hole_mass_mₑ": 0.55, "hole_masses_by_direction_mₑ": {"at 15° from the normal to the bc plane": 0.37, "at 15° from c": 0.65, "along b": 0.84}, "hole_density_of_states_mass_mₑ": 0.84, "effective_density_of_valence_states_at_300_K_per_cm3": 1.9e+19, "valence_top_at": "near k = (0.01, 0.5, 0.43)", "distance_to_the_next_valence_band_eV": 0.0}, "structure": {"cell": {"a": 7.634, "b": 4.256, "c": 8.41, "beta": 123.22}, "sites": [["Cu", "2e", 0, 0.0489, 0.25], ["Au", "2b", 0.5, 0.5, 0], ["S", "4g", 0.1952, 0.3904, 0.1919], ["S", "4g", 0.2803, 0.1353, 0.0341]], "relaxed_in": "r²SCAN", "starting_structure": "a calculated one from the Alexandria database"}, "ground_state": {"method": "r²SCAN", "program": "dft", "energy_above_hull_meV_per_atom": 37, "magnetic_order": "none"}, "notes_on_the_results": {"notes": ["The gap of these bands, 0.17 eV, is well under HSE06's with spin–orbit coupling, 0.70, so a light band's mass is probably too light."], "on_the_method": {"known_error": "These bands' gap is far from HSE06's, which our tests don't cover, and a light band's mass can then be off by a factor of two or more."}}, "run_times": {"this_property": ["r²SCAN single point with band energies, 5 runs (12 atoms, 96 k-points): from 8 s (bands at 72 k-points) to 15 s (bands at 320 k-points) on 16 vCPUs (AMD EPYC), summing to 59 s.", "r²SCAN single point with band energies, 2 runs (12 atoms, 96 k-points): 10 s (bands at 1 k-point) and 14 s (bands at 12 k-points) on 4 vCPUs (AMD EPYC).", "BoltzTraP2, band interpolation and Boltzmann transport (12 atoms, 4 bands, 605 irreducible k-points): 31 s on 4 vCPUs (AMD EPYC).", "Together these used 19 vCPU-minutes."]}}